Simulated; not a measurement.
{"formula": "Sc5Te3", "space_group": "P6_3/mcm", "property": "surface energy and work function", "of": {"face": "(1 0 -1 1)", "termination": "half a plane of Sc, with Te at 0.60 Å beneath it as cut"}, "method": {"name": "r²SCAN on a slab", "program": "dft"}, "notes": ["The cut leaves half of one plane on each side, and a face that ends in a whole plane can have very different values.", "The cut breaks 21.3 Sc–Te (2.87 to 3.08 Å) and 20.0 Sc–Sc (2.88 to 3.63 Å) bonds per nm², for the two new faces together.", "The slab is bare and stoichiometric. A learned potential (PET-OMat) chose its cut and starting positions, from which r²SCAN relaxed it.", "The values leave out spin–orbit coupling."], "caution": "Some of these results are doubtful; see the notes after them.", "values": {"surface_energy_J_per_m2": null, "work_function_eV": null}, "structure": {"cell": {"a": 8.519, "c": 5.79}, "sites": [["Sc", "4d", "1/3", "2/3", 0], ["Sc", "6g", 0.2578, 0, 0.25], ["Te", "6g", 0.6191, 0, 0.25]], "relaxed_in": "r²SCAN", "starting_structure": "a calculated one from the Alexandria database", "slab": {"atoms": 96, "thickness_A": 13.7, "surface_cell": {"a": 8.52, "b": 18.76, "gamma": 90.0}}}, "ground_state": {"method": "r²SCAN", "program": "dft", "energy_above_hull_meV_per_atom": 110, "magnetic_order": "antiferromagnetic"}, "notes_on_the_results": {"notes": ["The slab, or the cell that it's set against, may not have kept the crystal's state of spins and orbitals. So its figures are unreliable, and none is given as a value.", "The remaining notes are on the crystal's structure and ground state.", "Only some starts reach its moments, and DFT often gives such a metal moments that the real one lacks, so this one's may not be real."], "on_the_method": {"known_error": "None applies, since it gives no value."}}, "run_times": {"this_property": ["The learned potential PET-OMat, first guess at the structure, which DFT may not use (32 atoms): 16 s on 4 vCPUs (Intel Xeon).", "The learned potential PET-OMat, screening and relaxations of candidate slabs, 3 runs (at most 96 atoms): from 54 s (1 face) to 98 s (6 faces) on 16 vCPUs, summing to 3.8 min.", "r²SCAN relaxation in a fixed cell, 3 runs (spin-polarised, cell with vacuum): from 71 s (32 atoms, 25 k-points, 5 steps) to 11 min (64 atoms, 20 k-points, 6 steps) on 16 vCPUs, summing to 14 min.", "r²SCAN relaxation in a fixed cell, 2 runs (96 atoms, 10 k-points, spin-polarised, cell with vacuum, 5 steps): 11 to 51 min each on 32 vCPUs.", "r²SCAN single point, 5 runs (spin-polarised, cell with vacuum): from 70 s (32 atoms, 49 k-points) to 29 min (96 atoms, 21 k-points) on 16 vCPUs, summing to 59 min.", "r²SCAN single point, 2 runs (32 atoms, 315 k-points, spin-polarised): 13 to 19 s each on one H100 GPU.", "r²SCAN single point (32 atoms, 294 k-points, spin-polarised): 8.2 min on 4 vCPUs (Intel Xeon 6975P-C).", "Together these used 54 vCPU-hours and 32 s of an H100.", "These runs were for 5 cuts of its faces together."]}}